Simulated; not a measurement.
{"formula": "RbTl2WCl8", "space_group": "P2/m", "property": "effective masses", "method": {"name": "r²SCAN+U+rVV10 without spin–orbit coupling or phonons, as the bare bands' conductivity masses, averaged over each edge's carriers at 300 K", "program": "The DFT code and BoltzTraP2 26.3.1", "known_error": "We have no test on magnets, whose masses depend strongly on the functional and the U."}, "notes": ["A carrier's mass is the harmonic mean over directions.", "The distance to the next band is the least at one k-point, among the states within 0.1 eV of the edge.", "Spin–orbit coupling on its heavy atoms can change the masses markedly.", "The moments are held in their order, which a real crystal may have lost at 300 K. Another order, even of nearly the same energy, can halve or double a heavy mass.", "These masses can depend strongly on the U, and with the same U two codes differed by a quarter in one of our tests. Real carriers in such a crystal may hop as small polarons, which are left out.", "The remaining notes are on the crystal's structure and ground state.", "The magnetic orders were compared without spin–orbit coupling, which is strong on W, and can change which is lowest.", "r²SCAN+U+rVV10 can choose the wrong magnetic order, or give one to a crystal that really has none."], "caution": "The crystal's structure or ground state is in some doubt; see the notes after the results.", "structure": {"cell": {"a": 5.738, "b": 9.388, "c": 7.166, "beta": 110.45}, "sites": [["Rb", "1a", 0, 0, 0], ["Tl", "2l", 0.5, 0.2319, 0.5], ["W", "1b", 0, 0.5, 0], ["Cl", "2m", 0.3963, 0, 0.7224], ["Cl", "2n", 0.414, 0.5, 0.192], ["Cl", "4o", 0.0633, 0.3191, 0.7904]], "relaxed_in": "r²SCAN+U+rVV10 (U = 3 eV on W)", "starting_structure": "a calculated one from the Alexandria database"}, "values": {"electron_mass_mₑ": 2.8, "electron_masses_by_direction_mₑ": {"at 9° from the normal to the bc plane": 1.3, "at 9° from c": 3.5, "along b": 28}, "electron_density_of_states_mass_mₑ": 3.8, "effective_density_of_conduction_states_at_300_K_per_cm3": 1.8e+20, "distance_to_the_next_conduction_band_of_its_spin_eV": 0.17, "hole_mass_mₑ": 1.1, "hole_masses_by_direction_mₑ": {"at 3° from [101]": 0.68, "along b": 0.93, "at 16° from [10−1]": 16}, "hole_density_of_states_mass_mₑ": 3.0, "effective_density_of_valence_states_at_300_K_per_cm3": 1.3e+20, "distance_to_the_next_valence_band_of_its_spin_eV": 0.11}, "ground_state": {"method": "r²SCAN+U+rVV10", "program": "dft", "energy_above_hull_meV_per_atom": 103, "magnetic_order": "antiferromagnetic"}, "notes_on_the_results": {"notes": ["The magnetic cell is twice as large as the crystal's primitive cell. That folds the bands, so the next band can be the same one, brought from another wavevector.", "The remaining notes are on the crystal's structure and ground state.", "The gap in r²SCAN+U+rVV10 may be too narrow, but a U on Mo or W can also open a gap in a crystal that is really a metal."]}, "run_times": {"this_property": ["r²SCAN+U+rVV10 single point with band energies, 6 runs (24 atoms, 60 k-points, spin-polarised): from 40 s (bands at 26 k-points) to 4.4 min (bands at 320 k-points) on 16 vCPUs (Intel Xeon), summing to 17 min.", "BoltzTraP2, band interpolation and Boltzmann transport (24 atoms, 10 bands, 597 irreducible k-points): 16 s on 4 vCPUs (Intel Xeon).", "Together these used 4.7 vCPU-hours."]}}